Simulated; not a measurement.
{"formula": "Rb2BaThO4", "space_group": "P2/m", "property": "electric field gradients and quadrupole couplings", "method": {"name": "r²SCAN", "program": "dft", "known_error": "In our tests on 74 crystals, 83 quadrupole couplings of various elements lay typically 10% from the measured ones, and within 25% four times in five, though small ones can be far off."}, "notes": ["The gradients are for atoms at rest. Vzz is the tensor's principal value of largest size. A coupling is the size of eQVzz/h, for the isotope's tabulated quadrupole moment Q (Stone, IAEA, INDC(NDS)-0833, 2021). A site's number counts its element's sites in the structure's order.", "Spin–orbit coupling is left out, which can move the gradients at and beside Th. In our tests it moved some heavy elements' by next to nothing, and Bi's in Bi₂Se₃ by over half.", "We haven't compared a gradient at Th with measurement, so the known error doesn't cover it.", "The remaining notes are on the crystal's structure and ground state.", "The gap in r²SCAN is typically 20 to 30% too narrow, by our tests.", "With spin–orbit coupling a gap in r²SCAN is usually too narrow, so it needn't be nearer the real one than the gap without."], "structure": {"cell": {"a": 6.735, "b": 3.781, "c": 6.938, "beta": 109.7}, "sites": [["Rb", "1a", 0, 0, 0], ["Rb", "1e", 0.5, 0.5, 0], ["Ba", "1f", 0, 0.5, 0.5], ["Th", "1g", 0.5, 0, 0.5], ["O", "2m", 0.2772, 0, 0.683], ["O", "2n", 0.2985, 0.5, 0.3142]], "relaxed_in": "r²SCAN", "starting_structure": "a calculated one from the Alexandria database"}, "values": {"sites": {"Rb1": {"Vzz_1e21_V_per_m2": -6.03, "asymmetry": 0.17, "Vzz_axis": "at 38° to its shortest bond (to O)", "isotope": "87Rb", "quadrupole_coupling_size_MHz": 19.5, "highest_NQR_line_MHz": 9.78}, "Rb2": {"Vzz_1e21_V_per_m2": -10.4, "asymmetry": 0.64, "Vzz_axis": "at 47° to its shortest bond (to O)", "isotope": "87Rb", "quadrupole_coupling_size_MHz": 33.5, "highest_NQR_line_MHz": 17.9}, "Ba": {"Vzz_1e21_V_per_m2": 22.8, "asymmetry": 0.76, "isotope": "137Ba", "quadrupole_coupling_size_MHz": 130, "highest_NQR_line_MHz": 71.1}, "Th": {"Vzz_1e21_V_per_m2": 54.1, "asymmetry": 0.21, "isotope": "229Th", "quadrupole_coupling_size_MHz": 4066, "highest_NQR_line_MHz": 1209}, "O1": {"Vzz_1e21_V_per_m2": 1.48, "asymmetry": 0.28, "isotope": "17O", "quadrupole_coupling_size_MHz": 0.918, "highest_NQR_line_MHz": 0.271}, "O2": {"Vzz_1e21_V_per_m2": -1.44, "asymmetry": 0.38, "isotope": "17O", "quadrupole_coupling_size_MHz": 0.892, "highest_NQR_line_MHz": 0.261}}}, "ground_state": {"method": "r²SCAN", "program": "dft", "energy_above_hull_meV_per_atom": 10, "magnetic_order": "none"}, "run_times": {"this_property": ["r²SCAN single point with electric field gradients (8 atoms, 240 k-points): 22 s on 4 vCPUs (Intel Xeon)."]}}